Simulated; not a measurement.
{"formula": "RbPO3", "space_group": "P2_1/c", "property": "Bader charges", "method": {"name": "r²SCAN, with Bader's analysis of the density", "program": "our DFT code", "known_error": "In our tests on over 100 crystals, our DFT code's and VASP's mean charges of an element differed by 0.01 e in the median, and by about 0.3 e at most, in perchlorates, where our DFT code's match a calculation with all the electrons."}, "notes": ["Sites are numbered by element in the order of the structure's list, and are given only where an element's atoms differ by 0.05 e or more.", "A Bader charge is not an oxidation state: in a salt it's usually smaller, and in an alloy it also counts how the atoms share the space.", "Our own script averages the atoms' charges, and gives any maximum of the density on a bond between two like atoms of a non-metal or metalloid to those atoms.", "The remaining notes are on the crystal's structure and ground state.", "The gap in r²SCAN is typically 20 to 30% too narrow, by our tests."], "structure": {"cell": {"a": 11.875, "b": 4.617, "c": 14.586, "beta": 116.24}, "sites": [["Rb", "4e", 0.0677, 0.2112, 0.3657], ["Rb", "4e", 0.3986, 0.7417, 0.0714], ["P", "4e", 0.2175, 0.1904, 0.1688], ["P", "4e", 0.3075, 0.6884, 0.309], ["O", "4e", 0.0897, 0.214, 0.1629], ["O", "4e", 0.2022, 0.7079, 0.3379], ["O", "4e", 0.2403, 0.2429, 0.5787], ["O", "4e", 0.274, 0.6315, 0.7047], ["O", "4e", 0.317, 0.1308, 0.7675], ["O", "4e", 0.437, 0.7416, 0.8865]], "relaxed_in": "r²SCAN", "starting_structure": "a calculated one from the Materials Project"}, "values": {"mean_charges_e": {"Rb": 0.91, "P": 3.84, "O": -1.58}, "charges_of_unlike_sites_e": {"O1": -1.57, "O2": -1.57, "O3": -1.56, "O4": -1.62, "O5": -1.61, "O6": -1.56}, "mean_basin_volumes_Å3": {"Rb": 26.6, "P": 3.0, "O": 18.0}}, "ground_state": {"method": "r²SCAN", "program": "our DFT code", "energy_above_hull_meV_per_atom": 0, "magnetic_order": "none"}, "notes_on_the_results": {"notes": ["The basins leave out 7% of the cell, where the density is under 0.001 electrons per bohr³."]}, "run_times": {"this_property": ["Our DFT code, r²SCAN single point with Bader charges (40 atoms, 60 k-points): 24 s on 16 vCPUs (AMD EPYC)."]}}